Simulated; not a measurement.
{"formula": "Ti6VIr5", "space_group": "Cmmm", "property": "relaxed structure and formation energy", "method": {"name": "r²SCAN", "program": "dft", "known_error": "On alloys and other crystals with few anions or none in our tests, it missed measured formation enthalpies by 0.05 eV per atom and volumes by 1.5% on average. Its competing phases and elements may have used any of our builds. Put on one zero, their energies agreed within 0.13 meV per atom in nine of ten, but about one magnetic run in fifty ended in another state."}, "notes": ["A learned potential took the relaxation's first steps, and DFT finished it. No distortion of lower symmetry was looked for, except any that an order of spins or orbitals brings, so the crystal may be unstable against one.", "The values with spin–orbit coupling rest on a further run, with no atom moved. All the others leave it out.", "The hull is built from a list of measured and predicted phases of these elements, in the same method. Most of those were relaxed by a learned potential and then loosely by DFT, which in a few left the potential's cell as it was.", "In our tests the cohesive energies of 22 transition metals missed by 0.4 eV per atom on average, and a compound carries its elements' errors in proportion.", "The states at the Fermi level are averaged over about 0.1 eV.", "A label such as Ti1 counts that element's sites, in the structure's order.", "The formation energy is relative to ω-Ti (lower in r²SCAN than its usual form), bcc V and fcc Ir.", "Our list of phases has no other structure of this formula, so none was compared."], "values": {"formation_energy_eV_per_atom": -0.865, "energy_above_hull_meV_per_atom": 13, "cohesive_energy_eV_per_atom": 6.56, "band_gap_eV": 0.0, "states_at_fermi_level_per_eV_per_atom": 0.45, "unenhanced_sommerfeld_coefficient_mJ_per_K2_per_mol_of_atoms": 1.05, "density_g_per_cm3": 12.2, "volume_Å3_per_atom": 14.74, "magnetic_order": "none", "formation_energy_with_spin_orbit_eV_per_atom": -0.862, "band_gap_with_spin_orbit_eV": 0.0, "states_at_fermi_level_with_spin_orbit_per_eV_per_atom": 0.46, "dimensions_of_bonding": 3, "is_polar": false, "nearest_neighbours_Å": {"Ti–V": 2.64, "Ti–Ir": 2.66}, "neighbours": {"Ti1": "2 V at 2.65 Å, 6 Ir (2 at 2.66, 2 at 2.70 and 2 at 2.71 Å) and 6 Ti (4 at 3.02, 1 at 3.11 and 1 at 3.29 Å)", "Ti2": "1 V at 2.64 Å, 7 Ir at 2.66 to 2.71 Å and 6 Ti at 3.02 to 3.26 Å", "V": "8 Ti (4 at 2.64 and 4 at 2.65 Å) and 6 Ir (4 at 3.04 and 2 at 3.20 Å)", "Ir1": "8 Ti (4 at 2.67 and 4 at 2.70 Å), 4 Ir at 3.04 Å and 2 V at 3.20 Å", "Ir2": "8 Ti (6 at 2.66 and 2 at 2.67 Å), 2 Ir at 3.02 Å and 2 V at 3.04 Å", "Ir3": "8 Ti (4 at 2.70 and 4 at 2.71 Å) and 4 Ir (2 at 3.02 and 2 at 3.04 Å)"}, "lowest_mixture_of_other_formulas": [{"formula": "TiIr", "space_group": "Cmmm", "share_of_atoms": 0.5, "formation_energy_eV_per_atom": -0.957, "structure_is_from": "OQMD"}, {"formula": "Ti3VIr2", "space_group": "P-3m1", "share_of_atoms": 0.5, "formation_energy_eV_per_atom": -0.799, "structure_is_by_analogy": true}], "energy_above_that_mixture_meV_per_atom": 13}, "structure": {"cell": {"a": 4.294, "b": 12.875, "c": 6.398}, "sites": [["Ti", "4k", 0, 0, 0.2429], ["Ti", "8n", 0, 0.3354, 0.245], ["V", "2b", 0.5, 0, 0], ["Ir", "2c", 0.5, 0, 0.5], ["Ir", "4i", 0, 0.1675, 0], ["Ir", "4j", 0, 0.1674, 0.5]], "relaxed_in": "r²SCAN", "before_relaxation": {"source": "a calculated one from the Alexandria database", "space_group": "Cmmm", "cell": {"a": 4.323, "b": 12.943, "c": 6.411}, "sites": [["Ti", "4k", 0, 0, 0.2431], ["Ti", "8n", 0, 0.3358, 0.245], ["V", "2b", 0.5, 0, 0], ["Ir", "2c", 0.5, 0, 0.5], ["Ir", "4i", 0, 0.1674, 0], ["Ir", "4j", 0, 0.1674, 0.5]]}}, "notes_on_the_results": {"notes": ["The relaxed crystal is itself among the listed phases, one from Alexandria.", "No lower state came from starting with parallel or opposed spins."]}, "run_times": {"relaxation_and_ground_state": ["The learned potential PET-OMat, first guess at the structure, which DFT may not use (12 atoms): 14 s on 4 vCPUs (Intel Xeon).", "r²SCAN single point, 4 runs (12 atoms): from 11 s (240 k-points, light settings) to 36 s (480 k-points) on 4 vCPUs (AMD EPYC), summing to 83 s.", "r²SCAN single point, 8 runs (spin-polarised, light settings): from 10 s (12 atoms, 240 k-points) to 32 s (24 atoms, 144 k-points) on 16 vCPUs (AMD EPYC), summing to 2.3 min.", "r²SCAN relaxation (12 atoms, 216 k-points, 7 steps): 54 s on 4 vCPUs (Intel Xeon Platinum 8488C).", "r²SCAN single point with band energies (12 atoms, 240 k-points, bands at 204 k-points): 34 s on 4 vCPUs (Intel Xeon 6975P-C).", "r²SCAN single point with density of states (12 atoms, 144 k-points, 1,152-point k-mesh for the density of states): 1.9 min on 4 vCPUs (AMD EPYC 7R43).", "r²SCAN+SOC single point with density of states (12 atoms, 144 k-points, 1,152-point k-mesh for the density of states): 51 s on 16 vCPUs (AMD EPYC).", "Together these used 70 vCPU-minutes."]}}